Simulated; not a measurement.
{"formula": "FrLiF2", "space_group": "C2/c", "property": "relaxed structure and formation energy", "method": {"name": "r²SCAN", "program": "dft", "known_error": "On oxides and halides in our tests, it missed measured formation enthalpies by 0.07 eV per atom and volumes by 1% on average."}, "notes": ["DFT took every step of the relaxation. No distortion of lower symmetry was looked for, except any that an order of spins or orbitals brings, so the crystal may be unstable against one.", "The values with spin–orbit coupling rest on a further run, with no atom moved. All the others leave it out.", "The hull is built from a list of measured and predicted phases of these elements, in the same method. Most of those were relaxed by a learned potential and then loosely by DFT, which in a few left the potential's cell as it was.", "A label such as F1 counts that element's sites, in the structure's order.", "The formation energy is relative to bcc Fr (a calculated form, as the solid has never been made), bcc Li and F₂ molecules.", "Our list of phases has no other structure of this formula, so none was compared.", "Nearly all the compounds of Fr from which the hull is built are copies of like elements' compounds, so a missing competing phase is likelier than usual.", "Francium has no stable isotope, so this crystal is radioactive.", "The gap of a halide in r²SCAN is typically 25 to 35% too narrow, by our tests.", "With spin–orbit coupling a gap in r²SCAN is usually too narrow, so it needn't be nearer the real one than the gap without."], "values": {"formation_energy_eV_per_atom": -2.969, "energy_above_hull_meV_per_atom": 0, "band_gap_eV": 6.54, "gap_is_direct": false, "least_direct_gap_eV": 6.58, "density_g_per_cm3": 5.93, "volume_Å3_per_atom": 18.77, "magnetic_order": "none", "formation_energy_with_spin_orbit_eV_per_atom": -2.97, "band_gap_with_spin_orbit_eV": 6.4, "least_direct_gap_with_spin_orbit_eV": 6.4, "dimensions_of_bonding": 3, "is_polar": false, "nearest_neighbours_Å": {"Li–F": 1.84, "Fr–F": 3.02}, "neighbours": {"Fr": "10 F at 3.02 to 3.85 Å and 5 Li at 3.42 to 3.79 Å [2 more F at 4.48 to 4.56 Å]", "Li": "4 F at 1.84 to 1.90 Å [LiF₄ tetrahedron, angles 95 to 114°]", "F1": "2 Li at 1.84 Å (158° apart) and 6 Fr (2 at 3.18, 2 at 3.48 and 2 at 3.85 Å)", "F2": "2 Li at 1.85 Å (144° apart) and 6 Fr (2 at 3.16, 2 at 3.62 and 2 at 3.71 Å)", "F3": "2 Li at 1.87 and 1.90 Å (85° apart) and 4 Fr at 3.02 to 3.15 Å"}, "shortest_distances_of_other_pairs_Å": {"Li–Li": 2.54, "Fr–Fr": 3.92}, "lowest_mixture_of_other_formulas": [{"formula": "LiF", "space_group": "Fm-3m", "share_of_atoms": 0.5, "formation_energy_eV_per_atom": -3.171, "structure_is_from": "the Materials Project"}, {"formula": "FrF", "space_group": "Fm-3m", "share_of_atoms": 0.5, "formation_energy_eV_per_atom": -2.761, "structure_is_by_analogy": true}], "energy_above_that_mixture_meV_per_atom": -3}, "structure": {"cell": {"a": 6.103, "b": 11.933, "c": 8.248, "beta": 91.46}, "sites": [["Fr", "8f", 0.2455, 0.093, 0.4301], ["Li", "8f", 0.2487, 0.2031, 0.8616], ["F", "4e", 0, 0.3269, 0.25], ["F", "4e", 0, 0.8448, 0.25], ["F", "8f", 0.2401, 0.3551, 0.928]], "relaxed_in": "r²SCAN", "before_relaxation": {"source": "a guess, made by putting other elements into another crystal's structure, with its cell estimated from like compounds, by learned potentials and a fit to DFT's volumes", "space_group": "C2/c", "cell": {"a": 6.101, "b": 11.903, "c": 8.256, "beta": 93.86}, "sites": [["Fr", "8f", 0.2372, 0.0924, 0.4311], ["Li", "8f", 0.2462, 0.2003, 0.8613], ["F", "4e", 0, 0.3192, 0.25], ["F", "4e", 0, 0.8659, 0.25], ["F", "8f", 0.2223, 0.355, 0.9231]]}}, "notes_on_the_results": {"notes": ["Through its 4 F, Li shares an edge with 1 Li, and corners with 2 Li (Li–F–Li 144 to 158°). That count leaves out Fr.", "No moments survive from a start with parallel spins.", "The band gap is indirect, from a point near k = (0.17, 1, 0.03) to Γ. The least direct gap lies at Γ. Here k is in the reciprocal axes of the conventional cell."]}, "run_times": {"relaxation_and_ground_state": ["The learned potential PET-MAD, first guess at the structure, which DFT may not use (16 atoms): 11 s on 4 vCPUs (AMD EPYC).", "r²SCAN single point, 3 runs (16 atoms): from 25 s (24 k-points) to 91 s (45 k-points, spin-polarised) on 4 vCPUs (Intel Xeon), summing to 3.5 min.", "r²SCAN single point, 2 runs (16 atoms, 144 k-points): 16 to 17 s each on 16 vCPUs (Intel Xeon).", "r²SCAN relaxation, 2 runs (16 atoms): 33 s (45 k-points, 6 steps) and 1.8 min (36 k-points, 20 steps) on 16 vCPUs (Intel Xeon).", "r²SCAN relaxation (16 atoms, 24 k-points, 6 steps): 86 s on 4 vCPUs (Intel Xeon).", "r²SCAN single point with band energies (16 atoms, 45 k-points, bands at 65 k-points): 15 s on 16 vCPUs (Intel Xeon).", "r²SCAN single point with band energies (16 atoms, 45 k-points, bands at 24 k-points): 45 s on 4 vCPUs (Intel Xeon).", "r²SCAN+SOC single point with band energies, 2 runs (16 atoms, 24 k-points): 64 s (bands at 12 k-points) and 5.4 min (with a search for the band edges over many further k-points) on 16 vCPUs (Intel Xeon).", "Together these used 3.0 vCPU-hours."]}}